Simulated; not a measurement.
{"property": "XPS core-level shifts at a defect", "host": "α-Al₂O₃", "formula": "Al2O3", "space_group": "R-3c", "defect": "a vacancy of O", "symbol": "v_O(-2)", "charge": -2, "series": ["Core-level shifts of the host's atoms around native defects in α-Al₂O₃"], "method": "Every value is calculated by DFT, and not measured, in the plane-wave PAW program VASP 6.6.1. The cell has 190 sites, on a lattice from r²SCAN in our DFT code, with one mean-value k-point, a cutoff of 410 eV and the PAW files Al_GW and O. The start is the lowest state of this charge in an earlier search of many sites, shapes and spins, in r²SCAN and HSE06. Its relaxation is in the meta-GGA r²SCAN, as a closed shell. That state's bonds, charges and core levels are used to choose at most three atoms, within 5.5 Å of the defect. On that structure, r²SCAN, the screened hybrid HSE06 and the GGA PBEsol give each one's binding energy as the difference of two total energies (ΔSCF), without and with a whole core hole. Its electron leaves the cell, the valence electrons relax, and the atoms and the other core electrons are held. The hole has no spin, and there is no spin–orbit coupling. Such an energy holds a constant of the PAW file, so only its shift is given, from a reference in the same supercell. Our own code aligns each cell with the perfect one by its far atoms' core levels, and takes out the potential of a charged defect's images, as Kumagai and Oba's point charges (Phys. Rev. B 89, 195205) in the crystal's calculated static permittivity. Bader charges are from critic2, with the smooth valence density summed in the whole density's basins, so they can differ from all-electron ones. The warm-ups start from neutral atoms' density, which in a charged cell draws a harmless warning from VASP's mixer (BRMIX).", "definitions": "A positive shift is to a higher binding energy. It's that between two peaks of one sample, with one Fermi level, in the limit of few defects. A defect that moves the Fermi level also moves all the peaks together, which isn't counted. A charged defect's own potential is counted, with no screening by free carriers or by a nearby defect of the other sign. The initial-state part is from the Kohn–Sham core level in the ground state, and the screening part is the rest, which is negative where the electrons screen the hole better than at the reference. The final state is the one that an SCF with a closed shell reached, and there are no satellites, widths or intensities. Few atoms lie beside a dilute defect, so a shift doesn't show that its peak could be seen. A small v is a vacancy.", "lab_check": "This method missed its lab check, whose mark was a mean miss of 25%. On 36 shifts of a host's atom with one or two known bonds changed, r²SCAN's mean miss was 0.63 eV, or 56% of the measured shifts' mean size (59% in HSE06 and 52% in PBEsol). Of the 34 that were measured at 0.3 eV or more, it gave 33 the right sign and 1 almost no shift, but it gave the smaller shift of Si–H in silicon the wrong sign. All are lines of O, C, Si, Ge or As, so no metal's line was checked, and none was measured at a lone defect in a bulk crystal. They are of the same bond at a surface, at an interface or in a film, where its strain, screening and charge differ. Our shift was too large in 13 of the 14 where our defect was charged (mostly O–H), and too small in 15 of the 22 where it was neutral. On 6 shifts between two forms of a guest, mostly in heavily doped or implanted samples, r²SCAN's mean miss was 2.55 eV (89%), with every sign right. Most of that miss is from two shifts in SiO₂ between forms of opposite charge, which it made about 2.5 times too large.", "known_error": "In our tests in r²SCAN, a cell about twice as large moved 35 shifts at 16 charged defects by a mean 0.02 eV (1.5% of their mean size) and at most 0.08, and 12 shifts at 6 neutral ones by a mean 0.04 eV (6%) and at most 0.15, at a deep defect in silicon. A cutoff of 600 eV with harder PAW files for the light elements moved 20 shifts by a mean 0.01 eV (0.7%). Like atoms' core levels in the perfect cells differ by up to 0.04 eV, and mostly by under 0.01, so a shift of under 0.1 eV means little. Searching 61 defects again, with three times the random moves, found a lower state at 7 of their 183 stable charges (4%).", "notes": ["In r²SCAN 0.95 electrons lie in Bader basins with no nucleus, in the vacancy or in bonds, and no atom's charge counts them.", "In our tests on a few gas molecules, the frozen core of this PAW file for Al put two Al 2p shifts a mean 0.15 eV (12%) off all-electron ΔSCF's in PySCF."], "lines": [{"line": "Al 2p", "atom": "Al1", "which": "the Al whose bonds the defect changes most, or one of several such, which is on or near a site of its own, 1.1 Å from the nearest part of the defect", "neighbours_in_r²SCAN": "3 O at 1.97 to 2.16 Å and 2 Al at 2.48 Å", "Bader_charge_in_r²SCAN_e": 2.06, "against": "the line of Al in the perfect crystal", "shift_eV": {"r²SCAN": -3.14, "HSE06": -3.02, "PBEsol": -2.81}, "agreement_between_methods": "The three methods agree on the sign. They span 0.33 eV, or 11% of their mean size.", "parts_in_r²SCAN_eV": {"initial_state": -2.27, "screening": -0.87}, "alignment_and_images_included_in_r²SCAN_eV": -0.7, "reference_sites_in_r²SCAN": [{"neighbours": "6 O at 1.86 to 1.97 Å", "Bader_charge_e": 2.51}]}, {"line": "O 1s", "atom": "O13", "which": "the O whose bonds the defect changes most, or one of several such, which is on or near a site of its own, 2.9 Å from the nearest part of the defect", "neighbours_in_r²SCAN": "3 Al at 1.74 to 1.83 Å", "Bader_charge_in_r²SCAN_e": -1.67, "against": "the line of O in the perfect crystal", "shift_eV": {"r²SCAN": -2.2, "HSE06": -2.2, "PBEsol": -2.11}, "agreement_between_methods": "The three methods agree on the sign. They span 0.09 eV, or 4% of their mean size.", "parts_in_r²SCAN_eV": {"initial_state": -1.98, "screening": -0.22}, "alignment_and_images_included_in_r²SCAN_eV": -0.67, "reference_sites_in_r²SCAN": [{"neighbours": "4 Al at 1.86 to 1.97 Å", "Bader_charge_e": -1.67}]}], "structure_in_r²SCAN": {"shape": "A 4-fold site of O is empty. Of the host's other atoms, these have drawn together: Al–Al from 3.50 to 2.71 Å and Al–Al from 3.22 to 2.48 Å. Of the host's other atoms, these have drawn apart: Al–O from 1.97 to 2.91 Å and Al–O from 1.97 to 2.60 Å.", "largest_force_eV_per_Å": 0.02, "triplet_above_the_closed_shell_at_this_structure_and_k_point_eV": 0.94, "nearest_and_most_shifted_atoms": {"columns": "atom, x, y and z (Å from the defect's middle), Bader charge (e), and initial-state shift (eV; Al 2p and O 1s) from its own site in the perfect crystal, or for one of the defect's own atoms from its reference", "rows": ["Al1 -1.014 -0.238 0.328 +2.06 -2.27", "Al2 0.724 1.180 -1.190 +2.45 -0.91", "Al3 0.706 -1.582 -0.843 +1.24 -2.18", "Al4 0.565 1.362 1.379 +2.24 -2.07", "O5 2.222 1.269 -0.022 -1.69 -0.90", "O6 -0.863 -1.334 2.072 -1.68 -0.70", "O7 1.461 -0.235 -2.208 -1.70 -0.93", "O8 -0.908 1.343 -2.134 -1.69 -0.60", "O9 1.664 -0.094 2.166 -1.68 -0.83", "O10 0.018 2.740 -0.028 -1.71 -1.37", "O11 -2.543 1.242 -0.028 -1.68 -1.05", "O12 -2.348 -1.638 -0.052 -1.69 -0.84", "O13 -0.898 1.307 2.421 -1.67 -1.98", "O14 2.415 -1.626 -0.004 -1.69 -0.71", "O15 -0.793 -1.618 -2.371 -1.70 -1.18", "O16 -0.213 -3.058 -0.059 -1.70 -1.08", "O17 -3.168 -0.099 2.281 -1.65 -1.68", "Al18 -1.676 2.718 3.079 +2.50 -1.11"]}, "primitive_cell_Å": ["-4.7596 0.0000 0.0000", "2.3798 -4.1219 0.0000", "-2.3798 1.3740 4.3321"], "supercell_matrix": [[-2, -3, -1], [0, 2, -1], [3, 0, -1]], "nearest_image_Å": 12.7}, "run_times": ["r²SCAN relaxation in VASP, with core levels and a triplet's single point (189 atoms): 539 s on 16 vCPUs (AMD EPYC).", "r²SCAN relaxation of the perfect cell in VASP, with core levels and Bader charges (190 atoms): 284 s on 16 vCPUs (AMD EPYC).", "r²SCAN single point in VASP, and its Bader charges in critic2, 2 runs (189 to 190 atoms): 160 to 226 s each on 16 vCPUs (AMD EPYC).", "r²SCAN single points without a core hole and with each, in VASP, from a semilocal warm-up, 3 runs (189 to 190 atoms): 305 to 375 s each on 16 vCPUs (AMD EPYC).", "HSE06 single point without a core hole, in VASP, from a semilocal warm-up, 2 runs (189 to 190 atoms): 974 to 979 s each on 16 vCPUs (AMD EPYC).", "HSE06 single point with a core hole, in VASP, from a semilocal warm-up, 4 runs (189 to 190 atoms): 999 to 1,133 s each on 16 vCPUs (AMD EPYC, Intel Xeon).", "PBEsol single points without a core hole and with each, in VASP, from a semilocal warm-up, 3 runs (189 to 190 atoms): 177 to 247 s each on 16 vCPUs (AMD EPYC).", "PBEsol single point without a core hole, in VASP, from a semilocal warm-up (190 atoms): 63 s on 16 vCPUs (Intel Xeon)."]}